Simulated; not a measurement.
{"formula": "Na3U2NpN6", "space_group": "C2/m", "property": "Mössbauer parameters", "of": {"nucleus": "237Np"}, "method": {"name": "r²SCAN", "program": "dft", "known_error": "In our tests its isomer shifts missed 6 measured ones by 6 mm/s on average, of a range of 92."}, "notes": ["The parameters are for atoms at rest. They are calculated with harder PAW data than usual. Velocities are for the γ ray of 59.54 keV. The coupling is eQVzz, for the ground level's tabulated quadrupole moment Q of +3886 mb (Stone, IAEA, INDC(NDS)-0833, 2021).", "The isomer shift is against NpAl₂, from the density at the nucleus by a straight line that is fitted to the measured shifts of 6 sites. So few sites, of which only one is in a metal, make the known error itself unsure. The one of Np(VI) was missed by 16 mm/s when it was left out of the fit. We haven't compared this nucleus's calculated couplings with measured ones.", "Spin–orbit coupling is left out, which can move the gradients at and beside U and Np. In our tests it moved some heavy elements' by next to nothing, and Bi's in Bi₂Se₃ by over half.", "The gradients are those of the magnetic state, whose order, uneven filling of the orbitals or slight distortion can give a site a gradient or an asymmetry that the structure's symmetry forbids.", "The remaining notes are on the crystal's structure and ground state.", "A partly filled 5f shell has several states in r²SCAN, and a calculation can end in one that is up to 0.1 eV per atom above the lowest, with another gap and another ranking of the magnetic orders. In our tests, r²SCAN's volumes for metals with moments on uranium, plutonium or americium ran from 6% too small to 15% too large. In our tests against measurement, r²SCAN bound U₂N₃ too strongly, by 0.12 to 0.15 eV per atom, though it had UN's formation energy right.", "The ground state's moments on uranium and neptunium are the spins alone, without the orbital moments that spin–orbit coupling brings. The real moments on uranium and neptunium, and their order, may be quite different, and in many such metals they vanish.", "DFT can miss strong correlation in the 5f bands of uranium and neptunium, so the real states at the Fermi level may be quite different.", "r²SCAN can give a metal moments that are too large, or that the real one lacks, and can choose the wrong order."], "caution": "The crystal's structure or ground state is in some doubt; see the notes after the results.", "values": {"sites": {"Np": {"isomer_shift_mm_per_s": -19, "quadrupole_coupling_mm_per_s": null}}}, "structure": {"cell": {"a": 15.24, "b": 3.49, "c": 6.901, "beta": 101.71}, "sites": [["Na", "2a", 0, 0, 0], ["Na", "4i", 0.3325, 0, 0.6646], ["U", "4i", 0.3332, 0, 0.1675], ["Np", "2c", 0, 0, 0.5], ["N", "4i", 0.156, 0, 0.6264], ["N", "4i", 0.1813, 0, 0.0448], ["N", "4i", 0.4827, 0, 0.2848]], "relaxed_in": "r²SCAN", "starting_structure": "a calculated one from the Alexandria database"}, "ground_state": {"method": "r²SCAN", "program": "dft", "energy_above_hull_meV_per_atom": 12, "magnetic_order": "ferromagnetic", "kind_of_order_is_decided_in_this_method": false}, "notes_on_the_results": {"notes": ["At Np the calculation gives a quadrupole coupling eQVzz of +163.97 mm/s, from Vzz = +83.8 at 65° to its shortest bond (to N) and η = 0.17, with Vzz in 10²¹ V/m².", "No quadrupole coupling is given as a value, since the f shell may be partly filled, and this calculation can't be relied on for which of its orbitals are filled.", "No hyperfine field is given, since at Np it usually comes mostly from the 5f electrons' orbital moment, which needs spin–orbit coupling.", "The remaining notes are on the crystal's structure and ground state.", "The magnetic order is undecided, since the lowest states are too close to rank with confidence."]}, "run_times": {"this_property": ["r²SCAN single point with electric field gradients, 2 runs (12 atoms, spin-polarised, 800 eV cutoff): 3.8 min (600 k-points) and 5.5 min (972 k-points) on 16 vCPUs (AMD EPYC)."]}}